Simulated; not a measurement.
{"formula": "AgPdTi2F11", "space_group": "C2/m", "property": "Bader charges", "method": {"name": "r²SCAN, with Bader's analysis of the density", "program": "our DFT code", "known_error": "In our tests on over 100 crystals, our DFT code's and VASP's mean charges of an element differed by 0.01 e in the median, and by about 0.3 e at most, in perchlorates, where our DFT code's match a calculation with all the electrons."}, "notes": ["Sites are numbered by element in the order of the structure's list, and are given only where an element's atoms differ by 0.05 e or more.", "A Bader charge is not an oxidation state: in a salt it's usually smaller, and in an alloy it also counts how the atoms share the space.", "Our own script averages the atoms' charges, and gives any maximum of the density on a bond between two like atoms of a non-metal or metalloid to those atoms.", "The remaining notes are on the crystal's structure and ground state.", "r²SCAN can choose the wrong magnetic order, or give one to a crystal that really has none."], "caution": "The crystal's structure or ground state is in some doubt; see the notes after the results.", "values": {"mean_charges_e": {"Ag": 0.89, "Pd": 1.43, "Ti": 2.54, "F": -0.67}, "charges_of_unlike_sites_e": {"F1": -0.7, "F2": -0.68, "F3": -0.67, "F4": -0.64, "F5": -0.68}, "mean_basin_volumes_Å3": {"Ag": 18.8, "Pd": 14.9, "Ti": 6.5, "F": 14.2}}, "structure": {"cell": {"a": 9.153, "b": 6.783, "c": 7.443, "beta": 116.29}, "sites": [["Ag", "2a", 0, 0, 0], ["Pd", "2c", 0, 0, 0.5], ["Ti", "4i", 0.493, 0, 0.7641], ["F", "2d", 0, 0.5, 0.5], ["F", "4g", 0, 0.3392, 0], ["F", "4i", 0.2651, 0, 0.6575], ["F", "4i", 0.288, 0, 0.1107], ["F", "8j", 0.0178, 0.2236, 0.3043]], "relaxed_in": "r²SCAN", "starting_structure": "a calculated one from the Open Quantum Materials Database"}, "ground_state": {"method": "r²SCAN", "program": "our DFT code", "energy_above_hull_meV_per_atom": 31, "magnetic_order": "antiferromagnetic"}, "notes_on_the_results": {"notes": ["The basins leave out 2% of the cell, where the density is under 0.001 electrons per bohr³.", "The remaining notes are on the crystal's structure and ground state.", "Without a U, the gap in r²SCAN of a compound with moments on an open d shell can be several times too narrow."]}, "run_times": {"this_property": ["Our DFT code, r²SCAN single point with Bader charges (30 atoms, 96 k-points, spin-polarised): 82 s on 16 vCPUs (AMD EPYC)."]}}